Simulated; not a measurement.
{"formula": "Ca3SiO5", "space_group": "Cm", "property": "electric field gradients and quadrupole couplings", "method": {"name": "r²SCAN", "program": "dft", "known_error": "In our tests on 74 crystals, 83 quadrupole couplings of various elements lay typically 10% from the measured ones, and within 25% four times in five, though small ones can be far off."}, "notes": ["The gradients are for atoms at rest. Vzz is the tensor's principal value of largest size. A coupling is the size of eQVzz/h, for the isotope's tabulated quadrupole moment Q (Stone, IAEA, INDC(NDS)-0833, 2021). A site's number counts its element's sites in the structure's order.", "The remaining notes are on the crystal's structure and ground state.", "The gap in r²SCAN is typically 20 to 30% too narrow, by our tests."], "caution": "Some of these results are doubtful; see the notes after them.", "structure": {"cell": {"a": 12.198, "b": 7.082, "c": 9.198, "beta": 116.02}, "sites": [["Ca", "2a", 0, 0, 0], ["Ca", "2a", 0.146, 0, 0.614], ["Ca", "2a", 0.4157, 0, 0.352], ["Ca", "4b", 0.1794, 0.2476, 0.3079], ["Ca", "4b", 0.2067, 0.2384, 0.9472], ["Ca", "4b", 0.4219, 0.261, 0.6595], ["Si", "2a", 0.4699, 0, -0.0006], ["Si", "2a", 0.6903, 0, 0.6613], ["Si", "2a", 0.8934, 0, 0.2941], ["O", "2a", 0.0223, 0, 0.2754], ["O", "2a", 0.0526, 0, 0.7849], ["O", "2a", 0.2143, 0, 0.1543], ["O", "2a", 0.2956, 0, 0.5224], ["O", "2a", 0.3206, 0, 0.9004], ["O", "2a", 0.5227, 0, 0.1982], ["O", "2a", 0.7483, 0, 0.5312], ["O", "2a", 0.7667, 0, 0.1289], ["O", "2a", 0.7996, 0, 0.8441], ["O", "4b", 0.0202, 0.3113, 0.9476], ["O", "4b", 0.1077, 0.3141, 0.6426], ["O", "4b", 0.3893, 0.3111, 0.3924]], "relaxed_in": "r²SCAN", "starting_structure": "a calculated one from the Alexandria database"}, "values": {"sites": {"Ca1": {"Vzz_1e21_V_per_m2": -2.08, "asymmetry": 0.39, "isotope": "43Ca", "quadrupole_coupling_size_MHz": 2.06, "highest_NQR_line_MHz": 0.434}, "Ca2": {"Vzz_1e21_V_per_m2": 6.41, "asymmetry": 0.52, "isotope": "43Ca", "quadrupole_coupling_size_MHz": 6.32, "highest_NQR_line_MHz": 1.32}, "Ca3": {"Vzz_1e21_V_per_m2": 3.93, "asymmetry": 0.7, "isotope": "43Ca", "quadrupole_coupling_size_MHz": 3.87, "highest_NQR_line_MHz": 0.787}, "Ca4": {"Vzz_1e21_V_per_m2": 3.67, "asymmetry": 0.48, "isotope": "43Ca", "quadrupole_coupling_size_MHz": 3.62, "highest_NQR_line_MHz": 0.757}, "Ca5": {"Vzz_1e21_V_per_m2": 3.11, "asymmetry": 0.99, "isotope": "43Ca", "quadrupole_coupling_size_MHz": 3.07, "highest_NQR_line_MHz": 0.588}, "Ca6": {"Vzz_1e21_V_per_m2": -5.15, "asymmetry": 0.66, "isotope": "43Ca", "quadrupole_coupling_size_MHz": 5.08, "highest_NQR_line_MHz": 1.04}, "Si1": {"Vzz_1e21_V_per_m2": 0.77, "asymmetry": 0.41}, "Si2": {"Vzz_1e21_V_per_m2": -0.26, "asymmetry": 0.89}, "Si3": {"Vzz_1e21_V_per_m2": 1.07, "asymmetry": 0.78}, "O1": {"Vzz_1e21_V_per_m2": 3.71, "asymmetry": 0.28, "Vzz_axis": "along a (towards a neighbouring Si)", "isotope": "17O", "quadrupole_coupling_size_MHz": 2.3, "highest_NQR_line_MHz": 0.679}, "O2": {"Vzz_1e21_V_per_m2": 1.88, "asymmetry": 0.8, "Vzz_axis": "at 49° to its shortest bond (to Ca)", "isotope": "17O", "quadrupole_coupling_size_MHz": 1.17, "highest_NQR_line_MHz": 0.319}, "O3": {"Vzz_1e21_V_per_m2": 1.75, "asymmetry": 0.51, "Vzz_axis": "along b", "isotope": "17O", "quadrupole_coupling_size_MHz": 1.08, "highest_NQR_line_MHz": 0.31}, "O4": {"Vzz_1e21_V_per_m2": -0.9, "asymmetry": 0.46, "Vzz_axis": "at 34° to its shortest bond (to Ca)", "isotope": "17O", "quadrupole_coupling_size_MHz": 0.555, "highest_NQR_line_MHz": 0.16}, "O5": {"Vzz_1e21_V_per_m2": 4.58, "asymmetry": 0.03, "Vzz_axis": "at 14° to its shortest bond (to Si)", "isotope": "17O", "quadrupole_coupling_size_MHz": 2.83, "highest_NQR_line_MHz": 0.85}, "O6": {"Vzz_1e21_V_per_m2": 4.0, "asymmetry": 0.21, "Vzz_axis": "towards a neighbouring Si", "isotope": "17O", "quadrupole_coupling_size_MHz": 2.48, "highest_NQR_line_MHz": 0.736}, "O7": {"Vzz_1e21_V_per_m2": 2.5, "asymmetry": 0.47, "Vzz_axis": "towards a neighbouring Si", "isotope": "17O", "quadrupole_coupling_size_MHz": 1.55, "highest_NQR_line_MHz": 0.446}, "O8": {"Vzz_1e21_V_per_m2": 3.32, "asymmetry": 0.03, "Vzz_axis": "at 19° to its shortest bond (to Si)", "isotope": "17O", "quadrupole_coupling_size_MHz": 2.06, "highest_NQR_line_MHz": 0.617}, "O9": {"Vzz_1e21_V_per_m2": 2.42, "asymmetry": 0.26, "Vzz_axis": "towards a neighbouring Si", "isotope": "17O", "quadrupole_coupling_size_MHz": 1.5, "highest_NQR_line_MHz": 0.444}, "O10": {"Vzz_1e21_V_per_m2": 3.25, "asymmetry": 0.79, "Vzz_axis": "towards a neighbouring Si", "isotope": "17O", "quadrupole_coupling_size_MHz": 2.01, "highest_NQR_line_MHz": 0.551}, "O11": {"Vzz_1e21_V_per_m2": 2.59, "asymmetry": 0.09, "Vzz_axis": "at 13° to its shortest bond (to Si)", "isotope": "17O", "quadrupole_coupling_size_MHz": 1.6, "highest_NQR_line_MHz": 0.48}, "O12": {"Vzz_1e21_V_per_m2": 4.28, "asymmetry": 0.34, "Vzz_axis": "towards a neighbouring Si", "isotope": "17O", "quadrupole_coupling_size_MHz": 2.65, "highest_NQR_line_MHz": 0.777}}}, "ground_state": {"method": "r²SCAN", "program": "dft", "energy_above_hull_meV_per_atom": 56, "magnetic_order": "none"}, "notes_on_the_results": {"notes": ["By Löwdin's projections, O12's p orbital along the axis of Vzz holds 1.64 electrons, and the two across it 1.75 each on average; O5's p orbital along the axis of Vzz holds 1.64 electrons, and the two across it 1.75 each on average; O6's p orbital along the axis of Vzz holds 1.65 electrons, and the two across it 1.75 each on average. These counts move charge from anions to cations, so they compare only between sites with like neighbours, and to about 0.03 electron. In our tests an imbalance of under 0.2 electron followed the gradient poorly.", "Where the asymmetry is near 1, Vzz's sign and axis say little.", "The remaining notes are on the crystal's structure and ground state.", "Another structure of this formula, one from the Materials Project in space group P-1, lies 40 meV per atom below the crystal."]}, "run_times": {"this_property": ["r²SCAN single point with electric field gradients (27 atoms, 108 k-points): 18 s on 16 vCPUs (AMD EPYC).", "r²SCAN single point (27 atoms, 108 k-points): 26 s on 16 vCPUs (AMD EPYC).", "Together these used 12 vCPU-minutes."]}}